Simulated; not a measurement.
{"formula": "Ba2MgThS5", "space_group": "Cmc2_1", "property": "Bader charges", "method": {"name": "r²SCAN+rVV10, with Bader's analysis of the density", "program": "our DFT code", "known_error": "In our tests on over 100 crystals, our DFT code's and VASP's mean charges of an element differed by 0.01 e in the median, and by about 0.3 e at most, in perchlorates, where our DFT code's match a calculation with all the electrons."}, "notes": ["Sites are numbered by element in the order of the structure's list, and are given only where an element's atoms differ by 0.05 e or more.", "A Bader charge is not an oxidation state: in a salt it's usually smaller, and in an alloy it also counts how the atoms share the space.", "Our own script averages the atoms' charges, and gives any maximum of the density on a bond between two like atoms of a non-metal or metalloid to those atoms.", "The values leave out spin–orbit coupling.", "The remaining notes are on the crystal's structure and ground state.", "The gap in r²SCAN+rVV10 is typically 20 to 30% too narrow, by our tests."], "caution": "The crystal's structure or ground state is in some doubt; see the notes after the results.", "values": {"mean_charges_e": {"Ba": 1.48, "Mg": 1.67, "Th": 2.35, "S": -1.4}, "charges_of_unlike_sites_e": {"S1": -1.49, "S2": -1.29, "S3": -1.31, "S4": -1.43, "S5": -1.47}, "mean_basin_volumes_Å3": {"Ba": 26.2, "Mg": 6.3, "Th": 21.0, "S": 32.3}}, "structure": {"cell": {"a": 4.231, "b": 17.668, "c": 12.917}, "sites": [["Ba", "4a", 0, 0.1074, 0], ["Ba", "4a", 0, 0.1259, 0.3911], ["Mg", "4a", 0, 0.4876, 0.2256], ["Th", "4a", 0, 0.2098, 0.6855], ["S", "4a", 0, 0.0539, 0.6471], ["S", "4a", 0, 0.2857, 0.0435], ["S", "4a", 0, 0.3048, 0.325], ["S", "4a", 0, 0.3668, 0.691], ["S", "4a", 0, 0.4986, 0.9105]], "relaxed_in": "r²SCAN+rVV10", "starting_structure": "a calculated one from the Alexandria database"}, "ground_state": {"method": "r²SCAN+rVV10", "program": "our DFT code", "energy_above_hull_meV_per_atom": 43, "magnetic_order": "none"}, "notes_on_the_results": {"notes": ["The remaining notes are on the crystal's structure and ground state.", "The crystal's relaxation moved far from the starting structure."]}, "run_times": {"this_property": ["Our DFT code, r²SCAN+rVV10 single point with Bader charges (18 atoms, 96 k-points): 12 s on 16 vCPUs (AMD EPYC)."]}}